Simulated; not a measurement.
{"formula": "BaAuO2", "space_group": "C2/m", "property": "phonon spectrum", "method": {"name": "harmonic phonons by finite displacements in r²SCAN", "program": "The DFT code for the forces and phonopy 4.13 for the interpolation, with our own scripts for the force constants and sums", "known_error": "In our tests of r²SCAN on insulators without moments, the highest optical frequency at Γ, without any longitudinal shift, was typically 1.3% from the measured one (91 crystals) and the entropy at 298 K 1.2% (62), with nine in ten within about 6 and 4%, but one soft polar mode was 30% too low."}, "notes": ["The force constants are from frozen waves at 6 distinct wavevectors, on a superlattice that is at least 7 Å across.", "The LO–TO splitting is from Born charges and ε∞ found by perturbation theory with r²SCAN.", "The optical frequencies at Γ are without the shift of the longitudinal modes.", "On a superlattice under 10 Å across the displacements may be off by 5% or more, since it has few of the long waves on which they rest.", "The sums over the modes are given whether or not the crystal survives to each temperature, and leave out anharmonicity and thermal expansion.", "An instability between the calculated wavevectors could be missed, as could a weak one to a uniform strain.", "The Debye temperature is that of a Debye spectrum with the same mean frequency, and can lie far from the usual one, which rests on the sound waves.", "The dispersion's lines are in the reciprocal axes of the conventional cell, and run from Γ up to the wave that doubles the primitive cell. A point with * is interpolated, which is least sure for the lowest branches, and can make a real mode imaginary. At ζ = 0 the longitudinal modes have their shift for that direction. On a superlattice under 10 Å across, a low mode with * can be off by half or more, as one was in our test of HfVGe.", "Wavevectors q are in the reciprocal axes of the conventional cell. After ≡ comes the shortest equivalent one.", "The values leave out spin–orbit coupling.", "The remaining notes are on the crystal's structure and ground state.", "In our tests on compounds of Rh, Ir, Pd, Pt or Au with oxygen or a halogen, the gap in r²SCAN was typically 30 to 50% narrower than HSE06's, which may itself be too wide."], "values": {"has_imaginary_modes": false, "highest_frequency_cm-1": 632, "optical_frequencies_at_gamma_cm-1": [45, 55, 75, 76, 89, 98, 100, 149, 164, 219, 258, 264, 297, 316, 332, 387, 448, 499, 530, 565, 593], "highest_longitudinal_frequency_at_gamma_cm-1": 632, "frequencies_at_zone_boundary_cm-1": {"q = (1, 0, 0) ≡ (0, 1, 0)": [32, 33, 46, 55, 59, 74, 77, 97, 105, 124, 156, 160, 187, 194, 295, 313, 326, 328, 392, 457, 531, 538, 566, 591], "q = (1, 0, 1/2)": [33, 34, 46, 69, 73, 76, 81, 91, 102, 126, 143, 164, 223, 267, 290, 296, 318, 346, 372, 453, 499, 535, 562, 584], "q = (1/2, 1/2, 0)": [34, 45, 48, 49, 66, 86, 86, 99, 105, 116, 118, 135, 228, 231, 286, 299, 356, 359, 390, 395, 525, 530, 597, 618], "q = (0, 0, 1/2)": [37, 53, 60, 61, 64, 78, 97, 103, 109, 115, 156, 158, 183, 207, 299, 324, 332, 345, 382, 462, 508, 523, 564, 584], "q = (1/2, 1/2, 1/2)": [38, 53, 62, 77, 79, 93, 98, 103, 103, 111, 132, 141, 224, 259, 290, 311, 335, 343, 393, 397, 516, 524, 584, 595]}, "dispersion_cm-1": {"(ζ, 0, 0)": {"ζ = 0": [0, 0, 0, 45, 55, 76, 89, 93, 98, 101, 149, 166, 219, 258, 268, 297, 332, 337, 387, 448, 499, 530, 593, 632], "ζ = 1/4*": [15, 20, 42, 51, 55, 76, 86, 95, 97, 102, 141, 156, 225, 250, 275, 294, 338, 359, 380, 429, 508, 531, 595, 630], "ζ = 1/2*": [29, 36, 47, 54, 69, 80, 88, 92, 103, 112, 122, 144, 225, 230, 291, 292, 362, 362, 384, 399, 523, 530, 594, 621], "ζ = 3/4*": [35, 43, 48, 57, 67, 73, 79, 90, 109, 118, 139, 155, 202, 206, 293, 307, 340, 342, 384, 439, 530, 531, 581, 602], "ζ = 1": [32, 33, 46, 55, 59, 74, 77, 97, 105, 124, 156, 160, 187, 194, 295, 313, 326, 328, 392, 457, 531, 538, 566, 591]}, "(0, ζ, 0)": {"ζ = 0": [0, 0, 0, 45, 57, 75, 76, 91, 100, 116, 163, 168, 219, 258, 264, 307, 316, 332, 387, 448, 530, 565, 577, 593], "ζ = 1/4*": [10, 18, 34, 47, 58, 72, 76, 92, 99, 118, 162, 166, 215, 238, 281, 308, 315, 333, 386, 450, 529, 565, 572, 593], "ζ = 1/2*": [18, 30, 49, 57, 62, 65, 75, 95, 98, 123, 160, 160, 205, 217, 294, 311, 312, 334, 387, 453, 527, 561, 566, 592], "ζ = 3/4*": [27, 34, 49, 57, 59, 74, 75, 97, 101, 125, 156, 160, 193, 200, 297, 311, 319, 332, 390, 456, 528, 547, 566, 592], "ζ = 1": [32, 33, 46, 55, 59, 74, 77, 97, 105, 124, 156, 160, 187, 194, 295, 313, 326, 328, 392, 457, 531, 538, 566, 591]}, "(0, 0, ζ)": {"ζ = 0": [0, 0, 0, 53, 55, 75, 80, 89, 98, 122, 149, 164, 219, 258, 297, 300, 332, 342, 387, 470, 499, 530, 565, 593], "ζ = 1/8*": [16, 20, 35, 58, 65, 75, 82, 88, 99, 125, 146, 163, 214, 250, 299, 304, 332, 350, 376, 469, 500, 529, 565, 592], "ζ = 1/4*": [29, 36, 51, 65, 73, 75, 90, 93, 100, 136, 137, 161, 202, 232, 303, 315, 336, 351, 365, 466, 503, 527, 564, 588], "ζ = 3/8*": [36, 47, 58, 63, 67, 77, 96, 102, 105, 122, 151, 159, 189, 214, 302, 327, 330, 342, 377, 464, 506, 525, 564, 585], "ζ = 1/2": [37, 53, 60, 61, 64, 78, 97, 103, 109, 115, 156, 158, 183, 207, 299, 324, 332, 345, 382, 462, 508, 523, 564, 584]}}, "density_of_states": {"bin_width_cm-1": 40, "percent_of_modes": [5, 18, 17, 9, 1, 6, 2, 8, 7, 5, 2, 2, 3, 5, 7, 1]}, "mean_frequency_cm-1": 242, "mean_frequency_by_element_cm-1": {"Ba": 93, "Au": 115, "O": 380}, "debye_temperature_of_the_mean_frequency_K": 465, "widest_gap_cm-1": 29, "branch_groups": [{"branches": 12, "range_cm-1": [0, 168], "kinetic_energy_percent": {"Ba": 49, "Au": 46}}, {"branches": 8, "range_cm-1": [183, 470], "kinetic_energy_percent": {"O": 95}}, {"branches": 4, "range_cm-1": [499, 632], "kinetic_energy_percent": {"O": 94}}], "zero_point_energy_meV_per_atom": 45.0, "vibrational_free_energy_meV_per_atom": {"50 K": 44, "100 K": 39, "200 K": 21, "298 K": -7, "600 K": -133, "1000 K": -358}, "vibrational_entropy_J_per_K_mol_atoms": {"50 K": 5.2, "100 K": 12.4, "200 K": 23.4, "298 K": 31.4, "600 K": 47.4, "1000 K": 59.8}, "isochoric_heat_capacity_J_per_K_mol_atoms": {"50 K": 7.8, "100 K": 13.0, "200 K": 18.8, "298 K": 21.4, "600 K": 23.9, "1000 K": 24.6}, "isochoric_specific_heat_at_298_K_J_per_g_K": 0.234, "mean_on_site_force_constant_N_per_m": {"Ba": 85, "Au": 295, "O": 155}, "rms_displacement_along_one_axis_at_298_K_Å": {"Ba": 0.111, "Au": 0.096, "O": 0.11}, "rms_displacement_along_one_axis_at_0_K_Å": {"Ba": 0.041, "Au": 0.034, "O": 0.06}, "rms_displacement_by_axis_at_298_K_Å": {"Ba": {"a": 0.093, "b": 0.134, "c": 0.101}, "Au": {"a": 0.08, "b": 0.091, "c": 0.114}, "O": {"a": 0.098, "b": 0.111, "c": 0.118}}}, "structure": {"cell": {"a": 7.334, "b": 10.18, "c": 3.869, "beta": 90.19}, "sites": [["Ba", "4e", 0.25, 0.25, 0], ["Au", "2c", 0, 0, 0.5], ["Au", "2d", 0, 0.5, 0.5], ["O", "4h", 0, 0.1982, 0.5], ["O", "4i", 0.252, 0, 0.7263]], "relaxed_in": "r²SCAN", "starting_structure": "a calculated one from the Materials Project"}, "ground_state": {"method": "r²SCAN", "program": "dft", "energy_above_hull_meV_per_atom": 54, "magnetic_order": "none"}, "notes_on_the_results": {"notes": ["The zone's boundary is listed only where a wave doubles the cell. The softest mode there has 88% of its kinetic energy on Ba and 12% on O."]}, "run_times": {"this_property": ["r²SCAN single point, 23 runs (8 atoms, 192 k-points): 15 to 34 s each on 4 vCPUs (AMD EPYC), summing to 11 min.", "r²SCAN single point, 51 runs (16 atoms, 96 k-points): 13 to 23 s each on 16 vCPUs, summing to 13 min.", "r²SCAN DFPT permittivity and Born charges with their ground state (8 atoms, 120 k-points, further k-points of its own for the field's response): 3.5 min on 4 vCPUs (Intel Xeon Platinum 8375C).", "phonopy, phonon spectrum and thermal properties from given force constants (8 atoms): 3 s on 4 vCPUs (AMD EPYC).", "phonopy, phonon density of states from given force constants (8 atoms): 2 s on 4 vCPUs (AMD EPYC).", "phonopy, phonon dispersion from given force constants (8 atoms): 2 s on 4 vCPUs (AMD EPYC).", "Together these used 4.5 vCPU-hours."]}}